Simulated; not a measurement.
{"formula": "TlCuSc2S4", "space_group": "Cmcm", "property": "Bader charges", "method": {"name": "r²SCAN, with Bader's analysis of the density", "program": "our DFT code", "known_error": "In our tests on over 100 crystals, our DFT code's and VASP's mean charges of an element differed by 0.01 e in the median, and by about 0.3 e at most, in perchlorates, where our DFT code's match a calculation with all the electrons."}, "notes": ["Sites are numbered by element in the order of the structure's list, and are given only where an element's atoms differ by 0.05 e or more.", "A Bader charge is not an oxidation state: in a salt it's usually smaller, and in an alloy it also counts how the atoms share the space.", "Our own script averages the atoms' charges, and gives any maximum of the density on a bond between two like atoms of a non-metal or metalloid to those atoms.", "The values leave out spin–orbit coupling.", "The remaining notes are on the crystal's structure and ground state.", "r²SCAN puts Cu's and Ag's filled d levels too high, so such a compound's gap is typically 0.6 to 1.1 eV too narrow, and can close."], "structure": {"cell": {"a": 3.776, "b": 13.07, "c": 13.286}, "sites": [["Tl", "4c", 0, 0.1105, 0.25], ["Cu", "4c", 0, 0.8305, 0.25], ["Sc", "8f", 0, 0.3675, 0.0638], ["S", "4a", 0, 0, 0], ["S", "4c", 0, 0.4289, 0.25], ["S", "8f", 0, 0.2589, 0.6032]], "relaxed_in": "r²SCAN", "starting_structure": "a calculated one from the Alexandria database"}, "values": {"mean_charges_e": {"Tl": 0.65, "Cu": 0.48, "Sc": 1.87, "S": -1.22}, "charges_of_unlike_sites_e": {"S1": -1.34, "S2": -1.13, "S3": -1.2}, "mean_basin_volumes_Å3": {"Tl": 26.1, "Cu": 12.1, "Sc": 10.5, "S": 26.2}}, "ground_state": {"method": "r²SCAN", "program": "our DFT code", "energy_above_hull_meV_per_atom": 24, "magnetic_order": "none"}, "run_times": {"this_property": ["Our DFT code, r²SCAN single point with Bader charges (16 atoms, 180 k-points): 64 s on 4 vCPUs (Intel Xeon)."]}}